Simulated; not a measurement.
{"material": "amorphous B₄₄Si₃₉Ge₁₇ oxide", "nominal_atomic_percent": {"B": 15.83, "Ge": 6.12, "O": 64.03, "Si": 14.03}, "how_its_cells_were_made": "The learned potential PET-MAD-S 1.6 cooled 6 melts of about 100 atoms (starting temperature 3900 to 4500 K) at 110 to 120 K/ps, with its pressure corrected to DFT's, to 45% of their starting temperature, and then to 300 K in a few ps. VASP, in r²SCAN+rVV10 without spin, then relaxed each glass's atoms and volume at 0 K. Springs kept the hot anions from pairing. So fast a quench leaves more disorder than a real glass has, and the composition may really crystallise or unmix.", "caution": "Some of these results are doubtful; see the notes after them.", "cell": "Number 2 of 6. One cell's values scatter about the glass's.", "atoms_in_the_cell": {"B": 16, "Ge": 6, "O": 64, "Si": 14}, "structure": {"method": "A learned potential's quench, last relaxed in r²SCAN+rVV10 by our DFT code.", "cubic_cell_side_angstrom": 11.588, "positions_angstrom": {"B": [[7.77, 7.01, 3.16], [11.54, 10.25, 7.58], [7.52, 10.55, 5.76], [9.65, 9.68, 4.92], [2.76, 6.23, 0.25], [5.84, 2.53, 8.36], [1.65, 1.88, 8.11], [3.88, 1.86, 4.27], [10.24, 10.37, 11.58], [6.67, 9.8, 8.0], [5.64, 7.98, 4.17], [0.36, 6.82, 0.43], [5.0, 5.31, 11.4], [8.24, 2.73, 5.33], [11.14, 2.79, 11.41], [6.76, 1.43, 1.21]], "Ge": [[2.1, 8.26, 1.88], [10.14, 0.96, 4.24], [4.62, 9.21, 6.46], [9.92, 5.36, 10.6], [2.29, 11.21, 6.54], [7.42, 6.71, 0.33]], "O": [[9.32, 1.91, 5.44], [9.48, 1.42, 2.71], [4.59, 7.11, 4.12], [8.51, 6.64, 4.26], [7.1, 2.42, 4.62], [1.15, 3.16, 8.08], [3.19, 7.04, 1.27], [5.72, 6.37, 0.29], [7.29, 11.42, 4.74], [7.96, 1.61, 0.58], [3.64, 5.42, 11.21], [9.75, 6.89, 6.63], [3.24, 8.19, 6.09], [4.9, 0.95, 4.29], [8.89, 7.78, 8.97], [9.43, 11.03, 0.89], [2.47, 8.59, 3.54], [8.14, 6.58, 1.92], [3.94, 10.78, 6.8], [1.85, 1.23, 9.28], [8.46, 9.58, 5.59], [7.62, 8.31, 11.27], [1.82, 11.01, 4.89], [9.71, 9.7, 10.53], [6.74, 0.89, 2.46], [6.68, 7.81, 3.31], [5.58, 1.74, 0.62], [10.32, 10.33, 7.57], [2.11, 6.25, 4.57], [6.86, 10.69, 6.95], [4.97, 2.36, 7.3], [0.97, 11.45, 2.44], [10.34, 8.53, 4.66], [3.45, 2.57, 10.92], [1.44, 6.18, 11.43], [5.59, 4.12, 11.09], [4.03, 3.06, 4.89], [5.64, 8.88, 7.86], [0.2, 1.46, 4.33], [10.67, 1.63, 0.36], [0.88, 2.9, 11.1], [10.26, 3.8, 11.24], [1.97, 1.3, 6.91], [5.6, 1.93, 9.55], [2.72, 1.55, 3.62], [1.25, 10.19, 7.56], [7.4, 9.88, 9.13], [6.92, 3.36, 8.23], [10.2, 10.83, 4.44], [0.49, 7.66, 1.52], [8.21, 5.54, 10.91], [10.69, 6.63, 11.52], [1.15, 3.95, 5.4], [7.65, 5.83, 7.71], [11.07, 6.01, 4.6], [2.36, 9.73, 1.01], [0.01, 10.42, 0.12], [5.72, 4.66, 6.29], [3.25, 4.3, 7.06], [10.07, 5.46, 8.87], [5.64, 9.08, 5.02], [8.28, 3.9, 6.04], [2.03, 0.56, 0.17], [0.99, 5.73, 6.94]], "Si": [[2.05, 1.83, 10.78], [1.64, 4.22, 6.97], [8.4, 8.93, 9.98], [9.1, 6.49, 8.04], [1.3, 10.95, 0.93], [1.45, 0.58, 3.8], [0.85, 5.56, 5.29], [4.5, 3.59, 6.34], [6.49, 1.03, 4.03], [3.09, 7.52, 4.6], [9.87, 7.02, 5.04], [9.38, 1.04, 1.15], [5.06, 2.59, 10.93], [7.15, 4.46, 7.05]]}}, "density": {"method": "The volume that VASP's r²SCAN+rVV10 gave after the learned potential's quench.", "known_error": "It was 4% from the measured density (root mean square) in 45 oxide glasses and dense films.", "g_per_cm3": 2.16}, "thermal_conductivity": {"method": "Calculated by the harmonic theory of Allen and Feldman, in r²SCAN+rVV10 without spin, by our plane-wave PAW DFT code. That relaxed the cell's atoms again at its volume, to 0.003 eV/Å, and found its force constants by perturbation theory, at 500 eV and Γ. They were interpolated to 4×4×4 wavevectors, with the long-ranged forces of the Born charges. A mode's diffusivity sums its couplings to the others by the heat flux, and we gave that sum's delta function a Gaussian's standard deviation of 1.7 meV, which is four spacings of the lower half of the modes. The modes have Bose–Einstein statistics, and the structure is frozen at every temperature. Anharmonicity, the long free paths of sound waves, any electrons' heat and a film's interfaces are left out.", "known_error": "It usually reads low, and it failed its check on films. For about 55 bulk oxide glasses at room temperature, it gave a median 0.8 of the measured value, and 0.65 to 1.1 for eight in ten. About a quarter of those were measured as diffusivities, which we multiplied by our own heat capacities. For 19 oxide and nitride films the median was 0.8 too, but that range was 0.5 to 1.6, and it predicted the changes between one laboratory's films no better than assuming none. In–Zn and In–Ga–Zn oxides read 0.45 to 0.75, and no oxide of Hf or Zr could be checked. Other temperatures are nearly unchecked, and the cold values can be much lower still, as Si₃N₄'s was at 100 K.", "at_300_k_w_per_m_k": 0.571, "along_x_y_and_z_at_300_k_w_per_m_k": [0.675, 0.44, 0.597], "by_temperature_w_per_m_k": {"100 K": 0.323, "150 K": 0.419, "200 K": 0.484, "250 K": 0.533, "300 K": 0.571, "400 K": 0.627, "500 K": 0.666, "600 K": 0.694}}, "dielectric_response": {"method": "Perturbation theory in r²SCAN+rVV10 by our DFT code, on a shifted 2×2×2 mesh, with the ions' part from the harmonic modes at Γ. One soft mode can dominate that part in a cell.", "known_error": "These weren't themselves checked against measurements. In 356 oxide cells both constants were a median 2% above those of a method in VASP, whose static constant erred by about 25% against measured oxides. That one was 1.6 to 1.8 times too high for five of nine films with much La or Zr, and only 0.4 to 0.6 of the four highest measured constants, those of Nb₂O₅, SrTa₂O₆, LaLuO₃ and a bismuth borate.", "electronic_dielectric_constant": 2.1, "static_dielectric_constant": 3.63, "mean_born_charges_e": {"B": 2.17, "Ge": 3.16, "O": -1.54, "Si": 3.22}}, "notes_on_the_results": {"caution": ["In this cell, as last relaxed in r²SCAN+rVV10 by our DFT code, boron has only two neighbours within 2 Å at 1 of 16 sites. The learned potential's fast quench often leaves such atoms, which a real glass needn't have. In r²SCAN+rVV10, cells with them typically have a harmonic mode at 1,800 to 2,100 cm⁻¹, which cells without them lack."]}, "run_times": ["r²SCAN+rVV10 relaxation, perturbation theory with a field and Allen–Feldman sums in our DFT code (100 atoms): 565 s on 16 vCPUs (AMD EPYC)."]}